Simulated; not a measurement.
{"formula": "SrTiO3", "space_group": "R-3c", "property": "point defect", "of": {"defect": "Ti vacancy"}, "method": {"name": "HSE06 supercell at one k-point, with the atoms held where r²SCAN left them after a search in PBEsol, and corrected for its size", "program": "VASP 6.6.1, with our DFT code for the band gap and the permittivities, and pydefect 0.10.1 for the correction", "known_error": "This sort of defect wasn't checked systematically, but donors' levels deeper than 0.1 eV were 0.3 eV from measured ones on average, and anion vacancies' 0.5 eV."}, "notes": ["Charges from +2 to −4 were calculated, in a supercell of 60 atoms whose images lie 9.6 Å apart. There, at one mean-value k-point, away from Γ, VASP relaxed 41 defect structures with PBEsol, and then, with r²SCAN, the best at each charge that the defect held. A relaxation stops, often at its first step in the second functional, once it is predicted to gain under 4 meV more in the first or 8 meV in the second, and that gain is counted. One that runs out of steps may have up to 50 meV left. The size correction (after Kumagai and Oba) uses a static permittivity taken as over 200. In our DFT code's perturbation theory with r²SCAN a polar vibration is imaginary, at 92i cm⁻¹, so the crystal has no static permittivity of its own, and that vibration is taken as real and very soft.", "At a charge of −2 or above, the vacancy's holes can bond the anions around it in many ways. So further starting structures brought those anions together, or moved one towards the empty site. The most promising new structures, if any, were also relaxed in r²SCAN, and count where it finds them clearly lower. A still lower one isn't ruled out.", "Only the nearest neighbours are listed, so longer bonds may be left out.", "In such a compound of Ti, HSE06's gap may be too wide as well as too narrow, and the levels' depths err with it.", "The remaining notes are on the crystal's structure and ground state.", "The gap in r²SCAN is typically 20 to 30% too narrow, by our tests."], "caution": "Some of these results are doubtful; see the notes after them.", "values": {"host_band_gap_eV": 3.4, "stable_charges": [2, 0, -4], "further_charges_may_be_stable": true, "transition_levels": [{"charges": "+2/0", "above_valence_band_eV": 1.14, "below_conduction_band_eV": 2.27}, {"charges": "0/-4", "above_valence_band_eV": 1.19, "below_conduction_band_eV": 2.21}]}, "structure": {"cell": {"a": 5.526, "c": 13.518}, "sites": [["Sr", "6a", 0, 0, 0.25], ["Ti", "6b", 0, 0, 0], ["O", "18e", 0.4815, 0, 0.25]], "relaxed_in": "r²SCAN", "starting_structure": "a calculated one from the Open Quantum Materials Database"}, "ground_state": {"method": "r²SCAN", "program": "our DFT code", "energy_above_hull_meV_per_atom": 0, "magnetic_order": "none"}, "notes_on_the_results": {"notes": ["By its imaginary polar vibration the perfect crystal would distort at 0 K, and these numbers are for the undistorted form.", "VASP then ran HSE06 on seven of the defect's structures and on the perfect cell, with the atoms held. Those are the states that were stable in r²SCAN or might become so, and the hybrid hasn't tested any other charge. The valence-band top is the perfect cell's highest level, moved by r²SCAN's step from its k-point to the true top, and the gap of 3.4 eV is HSE06's by our DFT code.", "As the Fermi level rises through the gap, the defect's charge goes from +2 to 0, then −4. (+2/0) lies 1.14 eV above the valence-band top and 2.27 eV below the conduction-band bottom. It takes more than one electron at once, but there the charge +1 lies 0.02 eV higher, so near that a negative U isn't shown. (0/−4) lies 1.19 eV above the valence-band top and 2.21 eV below the conduction-band bottom. It takes more than one electron at once (negative U), and there the charge −1 lies 0.27 eV higher, −2 lies 0.81 eV higher and −3 lies 0.68 eV higher.", "Counting from the valence-band top, the study from r²SCAN's energies, in the same gap, has (+2/+1) at 0.90 eV; (+1/−4) at 1.10 eV.", "At a charge of −4, its 6 nearest O (at first 1.96 Å away) move about 0.15 Å outwards. At a charge of 0, one O atom nearby moves 1.6 Å, and then has 2 O at 1.46 Å. At a charge of +2, one O atom nearby moves 1.9 Å, into the empty site, and then has 2 O at 1.40 to 1.50 Å, while one other O atom moves 1.3 Å, and 4 atoms have between them formed 3 O–O bonds of 1.40 to 1.50 Å.", "At a charge of +1, HSE06 leaves a force of 1.1 eV/Å, net of any in the perfect cell, on an atom of a localised state that misses being stable by 0.02 eV, so that state might gain up to some tenths of an eV by relaxing."]}, "run_times": {"this_property": ["Our DFT code, r²SCAN single point, 2 runs (10 atoms): 6 s (4×4×4 k-mesh) and 6 s (7×7×7 k-mesh) on 4 vCPUs (AMD EPYC).", "Our DFT code, HSE06 single point (10 atoms, 4×4×4 k-mesh): 10 s on 16 vCPUs (AMD EPYC).", "Our DFT code, r²SCAN single point with band energies (10 atoms, 243 k-points, bands at 4 k-points): 7 s on 4 vCPUs (AMD EPYC).", "Our DFT code, r²SCAN DFPT Γ-point phonons, permittivity and Born charges with their ground state (10 atoms, 5×5×5 k-mesh, further k-points of its own for the field's response): 19 s on 16 vCPUs (AMD EPYC).", "pydefect, finite-size charge corrections, 47 runs: 2 to 4 s each on 4 vCPUs, summing to 1.8 min.", "Its runs, timed or not, include those on the perfect crystal, and the semilocal search for the defect's structures."]}}